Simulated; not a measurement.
{"formula": "C16H12BrNO3", "space_group": "P2_1", "property": "Bader charges", "method": {"name": "r²SCAN+rVV10, with Bader's analysis of the density", "program": "our DFT code", "known_error": "In our tests on over 100 crystals, our DFT code's and VASP's mean charges of an element differed by 0.01 e in the median, and by about 0.3 e at most, in perchlorates, where our DFT code's match a calculation with all the electrons."}, "notes": ["Sites are numbered by element in the order of the structure's list, and are given only where an element's atoms differ by 0.05 e or more.", "A Bader charge is not an oxidation state: in a salt it's usually smaller, and in an alloy it also counts how the atoms share the space.", "Our own script averages the atoms' charges, and gives any maximum of the density on a bond between two like atoms of a non-metal or metalloid to those atoms.", "The remaining notes are on the crystal's structure and ground state.", "In a crystal of molecules, the gap in r²SCAN+rVV10 was typically 35 to 45% narrower than by G₀W₀ in our tests."], "values": {"mean_charges_e": {"C": 0.23, "H": 0.12, "O": -1.19, "N": -1.32, "Br": -0.09}, "charges_of_unlike_sites_e": {"C1": -0.03, "C2": -0.01, "C3": 0.02, "C4": 2.15, "C5": 1.03, "C6": -0.02, "C7": 0.4, "C8": -0.13, "C9": 0.45, "C10": -0.04, "C11": 0.02, "C12": -0.04, "C13": -0.04, "C14": -0.04, "C15": -0.05, "C16": -0.05, "H1": 0.1, "H2": 0.54, "H3": 0.12, "H4": 0.06, "H5": 0.1, "H6": 0.09, "H7": 0.05, "H8": 0.06, "H9": 0.08, "H10": 0.06, "H11": 0.06, "H12": 0.06, "O1": -1.28, "O2": -1.17, "O3": -1.13}, "mean_basin_volumes_Å3": {"C": 10.0, "H": 5.9, "O": 17.1, "N": 13.4, "Br": 36.5}}, "structure": {"cell": {"a": 7.905, "b": 6.116, "c": 14.145, "beta": 103.04}, "sites": [["C", "2a", -0.009, 0, 0.1526], ["C", "2a", 0.0449, 0.7157, 0.8774], ["C", "2a", 0.0759, 0.3365, 0.087], ["C", "2a", 0.1315, 0.6577, 0.6265], ["C", "2a", 0.1364, 0.3605, 0.814], ["C", "2a", 0.1483, 0.9047, 0.1452], ["C", "2a", 0.2583, 0.3153, 0.6642], ["C", "2a", 0.2338, 0.241, 0.0843], ["C", "2a", 0.2623, 0.4545, 0.7566], ["C", "2a", 0.2318, 0.6899, 0.383], ["C", "2a", 0.2704, 0.0245, 0.111], ["C", "2a", 0.3123, 0.8888, 0.4121], ["C", "2a", 0.3175, 0.5321, 0.3405], ["C", "2a", 0.4356, 0.2736, 0.6444], ["C", "2a", 0.5169, 0.0741, 0.6733], ["C", "2a", 0.5216, 0.4307, 0.6012], ["H", "2a", 0.0467, 0.503, 0.0636], ["H", "2a", 0.084, 0.4043, 0.5261], ["H", "2a", 0.1665, 0.7922, 0.8739], ["H", "2a", 0.1033, 0.6555, 0.3939], ["H", "2a", 0.196, 0.1586, 0.6711], ["H", "2a", 0.1762, 0.7376, 0.1688], ["H", "2a", 0.2465, 1.0111, 0.4464], ["H", "2a", 0.2551, 0.3763, 0.3186], ["H", "2a", 0.3916, 0.4593, 0.8039], ["H", "2a", 0.3906, 0.9489, 0.1041], ["H", "2a", 0.449, 0.9518, 0.7064], ["H", "2a", 0.4587, 0.5847, 0.5766], ["O", "2a", 0.0562, 0.8165, 0.5847], ["O", "2a", 0.1459, 0.1652, 0.8304], ["O", "2a", 0.2184, 0.6715, 0.7214], ["N", "2a", 0.1471, 0.4551, 0.5936], ["Br", "2a", 0.4084, 0.4157, 0.0486]], "relaxed_in": "r²SCAN+rVV10", "starting_structure": "a measured one from the Crystallography Open Database"}, "ground_state": {"method": "r²SCAN+rVV10", "program": "our DFT code", "energy_above_hull_meV_per_atom": 256, "magnetic_order": "none"}, "notes_on_the_results": {"notes": ["The remaining notes are on the crystal's structure and ground state.", "Its volume ends 7% smaller than in the measured structure from which it began. The calculation leaves out thermal and zero-point expansion."]}, "run_times": {"this_property": ["Our DFT code, r²SCAN+rVV10 single point with Bader charges (66 atoms, 60 k-points): 63 s on 16 vCPUs (Intel Xeon)."]}}